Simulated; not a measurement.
{"formula": "LiAgInF6", "space_group": "P4_2nm", "property": "a calculation that gave no result", "of": {"calculation": "magnetocrystalline anisotropy", "settings": {"functional": "r2SCAN", "self-consistent": false}}, "method": {"name": "magnetocrystalline anisotropy, for the crystal as relaxed in r²SCAN", "program": "dft"}, "notes": ["The remaining notes are on the crystal's structure and ground state.", "r²SCAN can choose the wrong magnetic order, or give one to a crystal that really has none."], "caution": "The crystal's structure or ground state is in some doubt; see the notes after the results.", "structure": {"cell": {"a": 4.791, "c": 10.173}, "sites": [["Li", "2a", 0, 0, 0], ["Ag", "2a", 0, 0, 0.3245], ["In", "2a", 0, 0, 0.6529], ["F", "4c", 0.1925, 0.1925, 0.8195], ["F", "4c", 0.1983, 0.1983, 0.1453], ["F", "4c", 0.2082, 0.2082, 0.5026]], "relaxed_in": "r²SCAN", "starting_structure": "a calculated one from the Alexandria database"}, "ground_state": {"method": "r²SCAN", "program": "dft", "energy_above_hull_meV_per_atom": 49, "magnetic_order": "antiferromagnetic"}, "notes_on_the_results": {"notes": ["The anisotropy is not settled, since second variation couldn't be solved, and self-consistent runs alone aren't made for an order of so low a symmetry. The finest k-mesh has 32 points, with a smearing of 0.05 eV.", "The remaining notes are on the crystal's structure and ground state.", "Without a U, the gap in r²SCAN of a compound with moments on an open d shell can be several times too narrow."]}, "run_times": {"this_calculation": ["r²SCAN single point with force-theorem magnetic anisotropy, stopped by an error (36 atoms, 32 k-points, spin-polarised): 3.2 min on 16 vCPUs (Intel Xeon).", "r²SCAN single point (36 atoms, 32 k-points, spin-polarised): 55 s on 16 vCPUs (Intel Xeon).", "pymatgen, Ewald sums of magnetic dipoles: 2 s on 4 vCPUs (AMD EPYC).", "Together these used 67 vCPU-minutes."]}}